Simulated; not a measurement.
{"subject": "A step of wet etching: the Si–O bond of Si(OSiH₃)(CH₃)₂–OSiH₃, attacked in water by water, helped by NH₃, with 3 further water molecules", "context": "The cluster is a free molecule that stands for one site of a low-k organosilicate, with no lattice to hold it. The etchant is met in ammonia and the SC-1 clean. Clusters and etchants are crossed systematically, so this needn't be a workable etch, and one step's rate isn't a film's etch rate.", "cluster_smiles": "C[Si:1](C)(O[SiH3])[O:2][SiH3]", "etchant_smiles": "[OH2:3].N", "numbered_atoms": "1 is the centre, 2 leaves it, and 3 or an atom like it attacks. Protons on N, O, S and halogens are free to move, so the names are of the starting forms.", "total_charge": 0, "method": {"search": "A learned potential (OrbMol-v2), with a correction for the solvent that we fitted to DFT, searched at random for the complexes, intermediates and saddles, with protons passing directly or by way of the other molecules. It kept only paths on which the named etchant breaks the named bond, though a water may bind the centre too, and which leave the cluster's other bonds whole. So an attack by another of the molecules, on another bond or on a capping group may be faster. Most of that search ran on a quicker network that we taught to copy the potential, which then refined the lowest. All structures are closed shells, so no path by way of radicals, or of the solid's own electrons and holes, was searched.", "structures_and_vibrations": "B3LYP-D4 in PySCF, in a C-PCM continuum of water with SMD's radii (but at least 2 Å for metals), then converged the lowest candidates, followed each saddle downhill to both its ends by relaxations in short steps, and gave the vibrations, by differences of its forces. Its basis is def2-SVP on H to F, and def2-TZVP on heavier atoms without the main groups' f functions, with diffuse functions on N, chalcogens and halogens. Every structure, vibration and energy here is from DFT or beyond. ", "energies": "Final energies are single points by PySCF, in the def2-TZVPD basis with density fitting, in SMD's continuum of water at 25 °C, with SMD18's radii for Br and I and at least 2 Å for each metal. Elements past Kr have def2's scalar-relativistic core potentials, and there is no other relativity, no spin–orbit coupling and no counterpoise correction. The second continuum is C-PCM, with 1.2 times the van der Waals radii (1.32 Å for H, and at least 2.4 Å for metals) and no surface tensions. The values in a vacuum are on the same structures. There most ions with two or more negative charges don't bind their last electrons, which only the basis holds in. CCSD(T) is a composite estimate of its basis limit in a vacuum, with ωB97M-V's solvation energy added: Hartree–Fock in quadruple zeta, MP2's correlation extrapolated from triple and quadruple zeta (both by PySCF), and Psi4's DLPNO-CCSD(T) less its local MP2 in triple zeta, with its normal cut-offs, but for a tight one on pairs and looser ones on triples. The bases are jun-cc-pV(n+d)Z for H, B to F and Al to Cl, cc-pwCVnZ for the d block, and aug-cc-pwCVnZ less its highest diffuse shell for the heavier p block, with core potentials from Cu on. The d block's outer cores and the heavier p block's d shells are correlated, and other cores are frozen. On 14 small reactions of ours, the local approximation was 0.014 eV (0.6% of their mean size) from canonical CCSD(T) on average, and at most 0.04 eV (3%), and bound every complex a little too weakly.", "charges_and_bond_orders": "Charges, Wiberg's bond orders (both in intrinsic atomic orbitals) and frontier levels are ωB97M-V's in SMD. Atoms are numbered by their lines in that point's own structure, and angles are in degrees.", "free_energies": "A free energy adds to each method's energy the zero-point and thermal terms of a rigid rotor and harmonic oscillator, with Grimme's free-rotor entropy for soft modes, at 1 mol/L. Each state is the lowest arrangement that was found for it, with no symmetry number or entropy of conformers, so values are for one bond. Changes of conformer and of hydrogen bonds, the moves of protons away from an intermediate's centre or within the reactants' and products' complexes, and a metal's uptake of water are all taken to be fast.", "barriers_and_rates": "The barrier is the largest rise in free energy along the path, from the separate reactants, their complex, or any intermediate that is reached before that rise's top. B3LYP-D4, with estimated thermal terms, judges which minima off the path are so reached. But where such a minimum seemed deep enough to raise the barrier, and its way in lay within about 30 kJ/mol of that top, ωB97M-V at 25 °C settles it for all methods. Every method's barrier is along the path that is lowest by ωB97M-V, which needn't be its own lowest. Rates are Eyring's, with no tunnelling or recrossing. The continuum is that of pure water at 25 °C at every temperature, which is a rough stand-in for a hot or concentrated bath, and its own entropy is counted in the energy. Bringing molecules together costs a gas's entropy here, so a barrier from the separate reactants probably grows too fast with temperature, by roughly 15 kJ/mol in 100 K, and these rates give no reliable activation energy."}, "known_errors": "These calculations missed their check against measurements, in every method. On 31 measured rates of molecules in water, ωB97M-V's barriers are 13 kJ/mol (17%) off on average, which is over a hundredfold in rate. It orders 49 of 53 clearly different pairs of molecules' rates rightly, but its differences are about as far off as the measured ones are large. Against 19 etch rates of Si, Ge and their compounds, each taken as one site's barrier, it's 27 kJ/mol (30%) off, and orders only 16 of 21 clear pairs rightly, so it doesn't predict selectivities. Its 22 activation energies are 30 kJ/mol (51%) too low on average. No molecule tested an oxidation, fluoride's attack on Si, or any bond of Si or Ge but Si–O, and nothing tested HfO₂, ZrO₂, a low-k film or any III–V compound but AlN. For Si–O bonds, ωB97M-V's barriers are 13 kJ/mol (19%) too high on average for four methylsiloxanes with H₃O⁺ and OH⁻, but 30 (30%) too low against six etch rates of silica. Water's own path also runs in such a bath, so a barrier above water's doesn't mean that this etchant slows the step. In our own tests, three new searches in place of the one, with an earlier and less thorough way of following them up, moved 102 barriers by 4 kJ/mol (6%) on average, 13 of them by over 10, and by at most 26. Converging and vibrating the structures again in a triple-zeta basis on every atom moved 21 smaller cases' barriers by 1.2 kJ/mol (1.4%) on average, and by at most 4. The forces leave out the grid's response. Adding it, on a finer grid, moved 34 structures' free energies by 0.3 kJ/mol on average (0.4% of a typical barrier), and by at most 3.", "separate_reactants": {"about": "The zero of every level is the cluster alone at 1 mol/L, and the etchant together with its waters at 1 mol/L, each in the continuum.", "cluster": {"centre": "Si2", "centre's_charge": 1.73, "centre's_neighbours": [{"atoms": "Si2–O6", "group": "O(Si), which leaves", "length_ang": 1.654, "bond_order": 0.71, "charge": -1.01, "hydrogen_bonds_accepted": 0}, {"atoms": "Si2–C1", "group": "CH₃", "length_ang": 1.85, "bond_order": 0.82, "charge": -0.93, "angle_from_the_leaving_atom": 108}, {"atoms": "Si2–C3", "group": "CH₃", "length_ang": 1.85, "bond_order": 0.82, "charge": -0.93, "angle_from_the_leaving_atom": 110}, {"atoms": "Si2–O4", "group": "O(Si)", "length_ang": 1.654, "bond_order": 0.71, "charge": -1.01, "hydrogen_bonds_accepted": 0, "angle_from_the_leaving_atom": 107}], "highest_filled_eV": -10.277, "lowest_empty_eV": 0.916}, "etchant_with_its_waters": {"molecules": "NH₃ + 4 H₂O", "highest_filled_eV": -10.638, "imaginary_modes_counted_as_real_per_cm": ["34i"]}}, "mechanism": "associative: the centre takes a new group, and the bond breaks afterwards", "lowest_path_found": [{"point": "the reactants' complex", "molecules": "Si₃C₂H₁₂O₂ + NH₃ + 4 H₂O", "free_energy_at_25_C_kJ_per_mol": {"ωB97M-V": 33.7, "PBE0-D3(BJ)": 29.7, "r²SCAN-D4": 31.3, "LC-ωPBE-D3(BJ)": 32.5, "ωB97M-V in C-PCM": 41.8}, "energy_without_thermal_terms_by_ωB97M-V_kJ_per_mol": -31.3, "centre": "Si2", "centre's_charge": 1.71, "centre's_neighbours": [{"atoms": "Si2–O6", "group": "O(Si), which leaves", "length_ang": 1.651, "bond_order": 0.72, "charge": -1.0, "hydrogen_bonds_accepted": 1}, {"atoms": "Si2–C1", "group": "CH₃", "length_ang": 1.851, "bond_order": 0.82, "charge": -0.93, "angle_from_the_leaving_atom": 109}, {"atoms": "Si2–C3", "group": "CH₃", "length_ang": 1.848, "bond_order": 0.82, "charge": -0.92, "angle_from_the_leaving_atom": 110}, {"atoms": "Si2–O4", "group": "O(Si)", "length_ang": 1.663, "bond_order": 0.7, "charge": -0.99, "hydrogen_bonds_accepted": 1, "angle_from_the_leaving_atom": 105}]}, {"point": "saddle 1", "what": "Between the two ends of its descents, Si2–O11 forms and H32 moves from O11 to N9.", "unstable_mode_per_cm": "820i", "that_mode_mostly_changes": ["O11–H32", "N9–H32"], "free_energy_at_25_C_kJ_per_mol": {"ωB97M-V": 78.1, "PBE0-D3(BJ)": 78.6, "r²SCAN-D4": 69.6, "LC-ωPBE-D3(BJ)": 75.5, "ωB97M-V in C-PCM": 85.5}, "energy_without_thermal_terms_by_ωB97M-V_kJ_per_mol": 16.6, "centre": "Si2", "centre's_charge": 1.64, "centre's_neighbours": [{"atoms": "Si2–O6", "group": "O(Si), which leaves", "length_ang": 1.683, "bond_order": 0.68, "charge": -1.0, "hydrogen_bonds_accepted": 0}, {"atoms": "Si2–C1", "group": "CH₃", "length_ang": 1.874, "bond_order": 0.82, "charge": -0.89, "angle_from_the_leaving_atom": 122}, {"atoms": "Si2–C3", "group": "CH₃", "length_ang": 1.876, "bond_order": 0.81, "charge": -0.9, "angle_from_the_leaving_atom": 117}, {"atoms": "Si2–O4", "group": "O(Si)", "length_ang": 1.794, "bond_order": 0.52, "charge": -1.0, "hydrogen_bonds_accepted": 1, "angle_from_the_leaving_atom": 91}, {"atoms": "Si2–O11", "group": "OH", "length_ang": 2.047, "bond_order": 0.33, "charge": -0.77, "hydrogen_bonds_accepted": 2, "angle_from_the_leaving_atom": 80}], "other_changing_bonds": [{"atoms": "N9–H32", "length_ang": 1.275, "bond_order": 0.45}, {"atoms": "O11–H32", "length_ang": 1.226, "bond_order": 0.41}]}, {"point": "intermediate 1", "what": "an adduct", "molecules": "Si₃C₂H₁₃O₃⁻ + NH₄⁺ + 3 H₂O", "free_energy_at_25_C_kJ_per_mol": {"ωB97M-V": 75.3, "PBE0-D3(BJ)": 76.5, "r²SCAN-D4": 70.4, "LC-ωPBE-D3(BJ)": 76.2, "ωB97M-V in C-PCM": 80.0}, "energy_without_thermal_terms_by_ωB97M-V_kJ_per_mol": -4.1, "centre": "Si2", "centre's_charge": 1.64, "centre's_neighbours": [{"atoms": "Si2–O6", "group": "O(Si), which leaves", "length_ang": 1.894, "bond_order": 0.44, "charge": -1.01, "hydrogen_bonds_accepted": 1}, {"atoms": "Si2–C1", "group": "CH₃", "length_ang": 1.881, "bond_order": 0.79, "charge": -0.9, "angle_from_the_leaving_atom": 90}, {"atoms": "Si2–C3", "group": "CH₃", "length_ang": 1.885, "bond_order": 0.8, "charge": -0.9, "angle_from_the_leaving_atom": 92}, {"atoms": "Si2–O4", "group": "O(Si)", "length_ang": 1.841, "bond_order": 0.48, "charge": -1.02, "hydrogen_bonds_accepted": 1, "angle_from_the_leaving_atom": 171}, {"atoms": "Si2–O8", "group": "OH", "length_ang": 1.722, "bond_order": 0.66, "charge": -0.87, "hydrogen_bonds_accepted": 1, "angle_from_the_leaving_atom": 86}]}, {"point": "saddle 2", "what": "Between the two ends of its descents, Si2–O6 breaks.", "unstable_mode_per_cm": "138i", "that_mode_mostly_changes": ["Si2–O6"], "free_energy_at_25_C_kJ_per_mol": {"ωB97M-V": 87.5, "PBE0-D3(BJ)": 86.8, "r²SCAN-D4": 81.1, "LC-ωPBE-D3(BJ)": 89.1, "ωB97M-V in C-PCM": 92.4}, "energy_without_thermal_terms_by_ωB97M-V_kJ_per_mol": 9.1, "centre": "Si2", "centre's_charge": 1.65, "centre's_neighbours": [{"atoms": "Si2–O6", "group": "O(Si), which leaves", "length_ang": 2.289, "bond_order": 0.23, "charge": -1.04, "hydrogen_bonds_accepted": 1}, {"atoms": "Si2–C1", "group": "CH₃", "length_ang": 1.866, "bond_order": 0.81, "charge": -0.9, "angle_from_the_leaving_atom": 85}, {"atoms": "Si2–C3", "group": "CH₃", "length_ang": 1.869, "bond_order": 0.82, "charge": -0.9, "angle_from_the_leaving_atom": 87}, {"atoms": "Si2–O4", "group": "O(Si)", "length_ang": 1.744, "bond_order": 0.58, "charge": -1.01, "hydrogen_bonds_accepted": 1, "angle_from_the_leaving_atom": 169}, {"atoms": "Si2–O8", "group": "OH", "length_ang": 1.693, "bond_order": 0.7, "charge": -0.88, "hydrogen_bonds_accepted": 1, "angle_from_the_leaving_atom": 77}]}, {"point": "the products' complex", "molecules": "Si₂C₂H₁₀O₂ + SiH₃O⁻ + NH₄⁺ + 3 H₂O", "free_energy_at_25_C_kJ_per_mol": {"ωB97M-V": 36.0, "PBE0-D3(BJ)": 24.9, "r²SCAN-D4": 20.3, "LC-ωPBE-D3(BJ)": 32.5, "ωB97M-V in C-PCM": 39.7}, "energy_without_thermal_terms_by_ωB97M-V_kJ_per_mol": -37.7, "centre": "Si2", "centre's_charge": 1.71, "centre's_neighbours": [{"atoms": "Si2–O6", "group": "O(Si), which leaves", "length_ang": 3.623, "bond_order": 0, "charge": -1.03, "hydrogen_bonds_accepted": 3}, {"atoms": "Si2–C1", "group": "CH₃", "length_ang": 1.854, "bond_order": 0.82, "charge": -0.92}, {"atoms": "Si2–C3", "group": "CH₃", "length_ang": 1.855, "bond_order": 0.81, "charge": -0.92}, {"atoms": "Si2–O4", "group": "O(Si)", "length_ang": 1.666, "bond_order": 0.69, "charge": -1.01, "hydrogen_bonds_accepted": 0}, {"atoms": "Si2–O12", "group": "OH", "length_ang": 1.65, "bond_order": 0.78, "charge": -0.91, "hydrogen_bonds_accepted": 1}]}], "barrier": {"at_25_C_kJ_per_mol": {"ωB97M-V": 87.5, "PBE0-D3(BJ)": 86.8, "r²SCAN-D4": 81.1, "LC-ωPBE-D3(BJ)": 89.1, "ωB97M-V in C-PCM": 92.4}, "range_over_the_methods_kJ_per_mol": 11.3, "that_range_as_percent_of_ωB97M-V's_barrier": 13, "by_ωB97M-V_it_runs": "from the separate reactants to saddle 2", "its_parts_by_ωB97M-V_kJ_per_mol": {"energy_in_a_vacuum": 7.9, "the_continuum": 1.2, "zero_point_energy": 15.5, "thermal_enthalpy": -5.0, "minus_T_times_entropy": 67.8}, "the_same_rise_by_the_structures'_B3LYP-D4_kJ_per_mol": 95.8}, "rates": [{"celsius": 25, "barrier_by_ωB97M-V_kJ_per_mol": 87.5, "log10_of_the_rate_per_second_with_1_mol_per_L_of_etchant": {"ωB97M-V": -2.5, "PBE0-D3(BJ)": -2.4, "r²SCAN-D4": -1.4, "LC-ωPBE-D3(BJ)": -2.8, "ωB97M-V in C-PCM": -3.4}, "log10_of_the_dilute_rate_constant_from_the_separate_reactants_by_ωB97M-V_L_per_mol_s": -2.5}, {"celsius": 80, "barrier_by_ωB97M-V_kJ_per_mol": 99.7, "log10_of_the_rate_per_second_with_1_mol_per_L_of_etchant": {"ωB97M-V": -1.9, "PBE0-D3(BJ)": -1.8, "r²SCAN-D4": -0.9, "LC-ωPBE-D3(BJ)": -2.1, "ωB97M-V in C-PCM": -2.6}}], "net_reaction": {"about": "That bond's reaction with the neutral reagent, between separate molecules in the continuum with no explicit water, each at 1 mol/L but for water, which is pure. Against eight measured equilibria, ωB97M-V's net reactions are 28 kJ/mol (109%) too favourable for the four in which HF replaces a borate's OH, and 6 (47%) off on average for the rest.", "smiles": "C[Si](C)(O[SiH3])O[SiH3] + O >> C[Si](C)(O)O[SiH3] + O[SiH3]", "free_energy_at_25_C_kJ_per_mol": {"ωB97M-V": 7.5, "PBE0-D3(BJ)": 8.8, "r²SCAN-D4": 7.0, "LC-ωPBE-D3(BJ)": 10.7, "CCSD(T)": 9.5, "ωB97M-V in C-PCM": 7.9}, "energy_without_thermal_terms_by_ωB97M-V_kJ_per_mol": 20.8}, "starts_in_the_search": 10975, "series": ["Si–OSiH₃, with OSiH₃ or CH₃ on the centre, in which what changes is the number of CH₃ groups on the centre", "Si(OSiH₃)(CH₃)₂–OSiH₃ with each etchant"], "structures_ang": {"the separate cluster": ["C -1.572 1.628 0.412", "Si -0.654 0.031 0.231", "C -1.641 -1.465 0.690", "O -0.152 -0.156 -1.334", "Si 0.835 0.438 -2.504", "O 0.704 0.120 1.170", "Si 2.152 -0.590 1.481", "H -1.893 1.777 1.455", "H -0.937 2.481 0.121", "H -2.470 1.632 -0.228", "H -1.970 -1.404 1.740", "H -1.042 -2.383 0.568", "H -2.537 -1.551 0.054", "H 1.869 1.322 -1.912", "H 0.035 1.211 -3.486", "H 1.493 -0.697 -3.194", "H 2.874 -0.858 0.212", "H 1.954 -1.871 2.204", "H 2.950 0.334 2.321"], "the reactants' complex": ["C 0.550 -1.452 -3.032", "Si 0.683 -0.253 -1.629", "C 2.100 0.926 -1.767", "O -0.726 0.626 -1.525", "Si -2.237 0.678 -2.196", "O 0.780 -1.086 -0.207", "Si 1.796 -1.756 0.899", "O -1.784 0.563 2.527", "N -2.100 -1.647 1.008", "O 0.664 0.572 3.895", "O -0.575 2.311 0.785", "O 1.908 2.180 1.919", "H 0.424 -0.924 -3.991", "H -0.308 -2.131 -2.894", "H 1.463 -2.066 -3.098", "H 3.057 0.378 -1.773", "H 2.112 1.633 -0.923", "H 2.031 1.504 -2.703", "H -2.143 1.055 -3.626", "H -2.894 -0.645 -2.079", "H -3.014 1.696 -1.454", "H 2.792 -0.758 1.356", "H 0.981 -2.221 2.043", "H 2.509 -2.911 0.297", "H -1.965 -0.277 1.982", "H -2.621 0.795 2.956", "H -1.269 -1.664 0.412", "H -2.916 -1.662 0.393", "H -2.111 -2.522 1.536", "H -0.227 0.527 3.482", "H 1.183 1.112 3.260", "H -1.066 1.732 1.419", "H -0.608 1.817 -0.057", "H 2.479 1.630 1.361", "H 1.050 2.241 1.425"], "saddle 1": ["C -0.690 0.481 2.044", "Si 0.363 0.454 0.493", "C 1.821 1.624 0.342", "O 1.306 -0.997 0.969", "Si 2.815 -1.382 1.447", "O -0.156 -0.315 -0.911", "Si 0.472 -1.514 -1.832", "O -2.948 -2.145 0.092", "N -0.222 2.407 -2.604", "O -0.632 -2.857 1.579", "O -0.889 1.894 -0.249", "O -3.258 0.591 -0.519", "H -0.979 1.506 2.321", "H -0.163 0.021 2.892", "H -1.620 -0.087 1.878", "H 2.409 1.366 -0.555", "H 2.494 1.528 1.210", "H 1.528 2.680 0.260", "H 3.200 -0.677 2.700", "H 2.870 -2.846 1.702", "H 3.830 -1.051 0.412", "H -0.223 -1.463 -3.144", "H 1.926 -1.321 -2.068", "H 0.263 -2.862 -1.252", "H -2.124 -2.309 0.600", "H -2.979 -1.177 -0.072", "H -0.378 3.380 -2.880", "H 0.772 2.199 -2.734", "H -0.750 1.810 -3.246", "H -0.359 -3.702 1.192", "H 0.100 -2.232 1.358", "H -0.570 2.183 -1.398", "H -0.913 2.705 0.281", "H -3.896 0.999 0.083", "H -2.419 1.107 -0.393"], "intermediate 1": ["C 0.166 1.054 -1.403", "Si -0.218 0.876 0.430", "C -0.724 2.400 1.417", "O 1.563 1.010 0.875", "Si 2.266 0.791 2.332", "O -2.022 0.460 0.026", "Si -3.487 0.947 0.526", "O -0.168 -0.668 1.191", "N 1.660 -2.267 -0.206", "O 0.023 -2.929 -2.407", "O 3.345 -0.026 -0.882", "O -2.191 -1.443 -1.867", "H 1.034 1.709 -1.574", "H 0.408 0.068 -1.834", "H -0.694 1.453 -1.960", "H 0.132 3.029 1.701", "H -1.247 2.108 2.344", "H -1.422 3.023 0.835", "H 3.447 1.690 2.454", "H 2.756 -0.605 2.509", "H 1.344 1.092 3.460", "H -3.811 2.339 0.103", "H -3.639 0.893 2.008", "H -4.525 0.054 -0.062", "H -0.780 -2.374 -2.224", "H -1.040 -1.090 1.167", "H 1.118 -2.589 -1.040", "H 2.086 -3.064 0.274", "H 2.394 -1.597 -0.513", "H 1.004 -1.758 0.432", "H 0.380 -2.589 -3.241", "H 2.683 0.471 -0.333", "H 3.207 0.283 -1.789", "H -2.118 -0.748 -1.156", "H -2.929 -2.008 -1.594"], "saddle 2": ["C 0.043 1.244 -1.172", "Si -0.244 0.797 0.617", "C -1.327 1.920 1.646", "O 1.336 1.214 1.227", "Si 2.017 1.008 2.707", "O -2.185 -0.150 -0.140", "Si -3.704 -0.074 0.390", "O -0.092 -0.821 1.096", "N 2.070 -1.924 -0.356", "O -1.786 -1.570 -2.289", "O 3.392 0.623 -0.539", "O 0.721 -2.467 -2.765", "H 0.754 2.082 -1.244", "H 0.479 0.390 -1.715", "H -0.889 1.525 -1.679", "H -0.733 2.712 2.128", "H -1.841 1.356 2.440", "H -2.097 2.399 1.024", "H 0.992 1.036 3.781", "H 2.992 2.103 2.941", "H 2.743 -0.287 2.781", "H -3.841 -0.388 1.847", "H -4.584 -1.048 -0.330", "H -4.338 1.269 0.201", "H -1.932 -1.000 -1.463", "H -0.919 -1.266 0.836", "H 2.603 -2.712 0.023", "H 1.305 -1.650 0.298", "H 2.690 -1.098 -0.486", "H 1.637 -2.181 -1.274", "H -2.098 -1.027 -3.028", "H 3.302 1.041 -1.408", "H 2.648 0.982 -0.003", "H 1.078 -1.932 -3.490", "H -0.192 -2.105 -2.604"], "the products' complex": ["C 2.482 0.546 2.452", "Si 0.838 0.457 1.601", "C -0.623 0.517 2.742", "O 0.689 1.761 0.573", "Si 1.560 2.937 -0.174", "O -1.482 -1.607 -0.266", "Si -2.638 -2.255 0.659", "O -0.433 -2.706 -2.424", "N -1.643 0.889 -1.233", "O 0.510 1.050 -3.064", "O 1.762 -1.086 -1.917", "O 0.811 -0.920 0.692", "H 2.600 -0.289 3.161", "H 3.306 0.493 1.722", "H 2.581 1.489 3.014", "H -0.598 1.431 3.358", "H -1.565 0.519 2.170", "H -0.633 -0.354 3.417", "H 0.650 3.680 -1.076", "H 2.121 3.873 0.833", "H 2.677 2.355 -0.957", "H -2.128 -2.673 2.000", "H -3.760 -1.299 0.911", "H -3.247 -3.471 0.036", "H -0.878 -2.353 -1.594", "H 1.574 -0.959 -0.959", "H -0.917 0.981 -1.979", "H -2.565 1.124 -1.610", "H -1.409 1.537 -0.474", "H 0.304 0.782 -3.972", "H 1.030 0.293 -2.685", "H 1.080 -1.749 -2.182", "H -0.317 -3.655 -2.268", "H -1.638 -0.113 -0.856", "H -0.098 -1.227 0.349"]}, "run_times": ["search by a learned potential (OrbMol-v2) plus a model of solvation (35 atoms): 1,318 s on 32 vCPUs (Intel Xeon).", "convergence of saddles, with the descents to their ends, by B3LYP-D4 in C-PCM water, in PySCF, 2 runs (35 atoms): 807 to 942 s each on 16 vCPUs (AMD EPYC, Intel Xeon).", "relaxation of the lowest candidates by B3LYP-D4 in C-PCM water, in PySCF, 3 runs (35 atoms): 520 to 557 s each on 16 vCPUs (AMD EPYC).", "vibrations by B3LYP-D4 in C-PCM water, in PySCF, 5 runs (35 atoms): 859 to 1,153 s each on 32 vCPUs (AMD EPYC, Intel Xeon).", "search by a learned potential (OrbMol-v2) plus a model of solvation, 3 runs (16 to 19 atoms): 130 to 433 s each on 16 vCPUs (AMD EPYC, Intel Xeon).", "relaxation of the lowest candidates by B3LYP-D4 in C-PCM water, in PySCF (19 atoms): 190 s on 8 vCPUs (Intel Xeon).", "vibrations by B3LYP-D4 in C-PCM water, in PySCF, 2 runs (16 to 19 atoms): 156 to 232 s each on 16 vCPUs (AMD EPYC, Intel Xeon).", "relaxation of the lowest candidates by B3LYP-D4 in C-PCM water, in PySCF, 4 runs (3 to 16 atoms): 17 to 162 s each on 4 vCPUs (AMD EPYC).", "vibrations by B3LYP-D4 in C-PCM water, in PySCF, 3 runs (3 to 16 atoms): 7 to 267 s each on 4 vCPUs (AMD EPYC).", "search by a learned potential (OrbMol-v2) plus a model of solvation, 2 runs (3 to 6 atoms): 10 to 18 s each on 4 vCPUs (AMD EPYC).", "def2-TZVPD single points in PySCF, in four functionals in SMD water, and in ωB97M-V also in C-PCM and a vacuum, 5 runs (35 atoms): 804 to 1,422 s each on 8 vCPUs (AMD EPYC, Intel Xeon).", "def2-TZVPD single points in PySCF, in four functionals in SMD water, and in ωB97M-V also in C-PCM and a vacuum, 5 runs (3 to 19 atoms): 18 to 334 s each on 4 vCPUs (AMD EPYC)."]}